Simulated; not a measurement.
{"formula": "Na2GaBSe4", "space_group": "I-4", "property": "spin–orbit splittings at the band edges", "method": {"name": "r²SCAN with spin–orbit coupling", "program": "dft", "known_error": "In our tests on 11 semiconductors with no atom heavier than tellurium, r²SCAN's split-off energies were typically 5% under the measured ones (in Carrier and Wei, arXiv:cond-mat/0403409), while its gaps are usually too narrow, and its spin splittings have had only one test against measurement (Sakano et al., arXiv:1205.3005)."}, "notes": ["The bands, and so the gap, were made self-consistent with spin–orbit coupling, with no atom moved.", "Coordinates of k are in the reciprocal axes of the conventional cell.", "The remaining notes are on the crystal's structure and ground state.", "The gap in r²SCAN is typically 20 to 30% too narrow, by our tests."], "caution": "Some of these results are doubtful; see the notes after them.", "values": {"r²SCAN_gap_without_the_coupling_eV": 2.72, "r²SCAN_gap_with_the_coupling_eV": 2.68, "valence_top_at": "near k = (0.02, 0.02, 0)", "conduction_bottom_at": "Γ", "valence_spin_splitting_meV": 11, "valence_spin_splitting_coefficient_α_eV_Å": 0.2, "conduction_spin_splitting_meV": 0, "conduction_spin_splitting_coefficient_α_eV_Å": "under 0.05"}, "structure": {"cell": {"a": 6.465, "c": 8.833}, "sites": [["Na", "2a", 0, 0, 0], ["Na", "2c", 0, 0.5, 0.25], ["Ga", "2b", 0, 0, 0.5], ["B", "2d", 0, 0.5, 0.75], ["Se", "8g", 0.1695, 0.2805, 0.6312]], "relaxed_in": "r²SCAN", "starting_structure": "a calculated one from the Alexandria database"}, "ground_state": {"method": "r²SCAN", "program": "dft", "energy_above_hull_meV_per_atom": 39, "magnetic_order": "none"}, "notes_on_the_results": {"notes": ["Without the coupling, the valence edge at Γ has three levels within 737 meV. With it, the second pair of levels there lies 648 meV lower than the first, and the third 940 meV lower. The closest fit to one threefold level has a split-off energy of 385 meV. That doesn't count as a value, since levels so far apart may be unrelated, and fit by chance.", "Without the coupling, the conduction edge isn't a threefold level that lies clear of the other bands, so it gets no split-off energy.", "Spins at the valence edge: the band's two branches lie 11 meV apart. The edge lies 0.029 Å⁻¹ from Γ, where time reversal makes them meet, and 1.1 meV higher than the band there. Near Γ they part by 2αk, with a linear coefficient α of 0.20 eV Å across [0 0 1] and next to nothing along it. The spins turn the opposite way to k as k goes round the point, in Dresselhaus's pattern. Their component along any one axis makes up at most 50% of their squared length, with each direction of k weighted by its splitting squared. Rashba's pattern makes up 0% of the spins' squared length, with the same weights.", "Spins at the conduction edge: the band's two branches lie within 1 meV of each other. Near Γ they have no splitting that is linear in k, or one with a coefficient under 0.05 eV Å. The fit gives about 0.030, which is too small to be resolved here."]}, "run_times": {"this_property": ["r²SCAN+SOC single point with band energies (8 atoms, 4×4×4 k-mesh, with a search for the band edges over many further k-points): 9 s on 16 vCPUs (AMD EPYC)."]}}